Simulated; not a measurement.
{"formula": "Cu3Au4Ga2", "space_group": "C2/m", "property": "orbital make-up of the electronic states", "method": {"name": "r²SCAN, with Löwdin's projections of the states", "program": "our DFT code", "known_error": "In our tests on 61 crystals, our DFT code and VASP agreed within 0.05 eV on a centre and 1 point on a share nine times in ten, but another choice of orbitals often changes a share by 10 to 60% of itself, and typically moves a centre by 0.1 eV, or by 0.3 for an early metal's d and 0.7 for a metal's p."}, "notes": ["Our DFT code projects the states on free atoms' orbitals, made orthogonal by Löwdin's method, and our own script averages over energy, so counts and shares are approximate.", "A shell's centre is the mean energy of the middle 80% of its filled states, over all its element's atoms, and its marks are the means around their 10% and 90% points. Its count includes its share of the bonds, so a formally empty shell has one too.", "Energies are from the Fermi level, and states are counted down to −12 eV, or −17 for Ga 4s and Ga 4p. A shell may have gaps between its marks, so its centre is a mean and needn't be a level. Weight in a distant band can pull a mark far out, and the centre too.", "Densities of states are of both spins, and are converged to about 5%, except beside narrow peaks and in dips. Those at the Fermi level are averaged over about 0.1 eV, so beside a steep edge they take in its tail.", "The rest of the states lies in shells that aren't named, such as most elements' outer s, or in no orbital, as between the atoms. Most metals' empty p shells aren't projected on, so their neighbours' counts and shares take in part of that weight.", "These states are calculated without spin–orbit coupling, which would split Au 5d."], "values": {"filled_shells": {"Cu 3d": {"electrons_per_atom": 9.8, "centre_eV": -2.84, "lower_mark_eV": -4.5, "upper_mark_eV": -2.0}, "Au 5d": {"electrons_per_atom": 9.7, "centre_eV": -5.24, "lower_mark_eV": -6.8, "upper_mark_eV": -3.0}, "Ga 4s": {"electrons_per_atom": 1.4, "centre_eV": -7.07, "lower_mark_eV": -9.9, "upper_mark_eV": -1.2}, "Ga 4p": {"electrons_per_atom": 2.6, "centre_eV": -4.32, "lower_mark_eV": -7.8, "upper_mark_eV": -0.6}}, "states_at_the_fermi_level_per_eV_per_atom": 0.29, "mean_states_per_eV_per_atom_in_ranges_from_the_fermi_level": {"−1.5 to 0 eV": 0.31, "−0.3 to 0 eV": 0.3, "0 to 0.3 eV": 0.29, "0 to 1.5 eV": 0.26}, "shares_at_the_fermi_level_percent": {"Ga 4p": 32, "Au 5d": 16, "Cu 3d": 12, "Ga 4s": 11, "the rest": 31}, "states_at_the_fermi_level_per_eV_per_atom_of_its_element": {"Cu 3d": 0.1, "Au 5d": 0.1, "Ga 4s": 0.14, "Ga 4p": 0.41}}, "structure": {"cell": {"a": 8.499, "b": 3.986, "c": 8.213, "beta": 103.87}, "sites": [["Cu", "2a", 0, 0, 0], ["Cu", "4i", 0.3378, 0, 0.4509], ["Au", "4i", 0.0168, 0, 0.3345], ["Au", "4i", 0.3385, 0, 0.1086], ["Ga", "4i", 0.3177, 0, 0.7627]], "relaxed_in": "r²SCAN", "starting_structure": "a calculated one from the Alexandria database"}, "ground_state": {"method": "r²SCAN", "program": "our DFT code", "energy_above_hull_meV_per_atom": 45, "magnetic_order": "none"}, "notes_on_the_results": {"notes": ["Within 1.5 eV of the Fermi level the density of states, per eV and atom and averaged over about 0.1 eV, is highest (0.44) at the lower end of that range. Within 1.5 eV of the Fermi level it is lowest (0.21) at +1.10 eV.", "The remaining notes are on the crystal's structure and ground state.", "The crystal's relaxation began in space group P-1 with 9 atoms in the primitive cell, and ended within 0.03 Å of the higher symmetry of space group C2/m."]}, "run_times": {"this_property": ["Our DFT code, r²SCAN single point with density of states (9 atoms, 450 k-points, 2,592-point k-mesh for the density of states): 1.7 min on 16 vCPUs (Intel Xeon)."]}}